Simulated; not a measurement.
{"formula": "Sc3Rh2Si4", "space_group": "C2/m", "property": "relaxed structure and formation energy", "method": {"name": "r²SCAN", "program": "dft", "known_error": "On alloys and other crystals with few anions or none in our tests, it missed measured formation enthalpies by 0.05 eV per atom and volumes by 1.5% on average. Its competing phases and elements may have used any of our builds. Put on one zero, their energies agreed within 0.13 meV per atom in nine of ten, but about one magnetic run in fifty ended in another state."}, "notes": ["A learned potential took the relaxation's first steps, and DFT finished it. No distortion of lower symmetry was looked for, except any that an order of spins or orbitals brings, so the crystal may be unstable against one.", "The hull is built from a list of measured and predicted phases of these elements, in the same method. Most of those were relaxed by a learned potential and then loosely by DFT, which in a few left the potential's cell as it was.", "In our tests the cohesive energies of 22 transition metals missed by 0.4 eV per atom on average, and a compound carries its elements' errors in proportion.", "The states at the Fermi level are averaged over about 0.1 eV.", "A label such as Sc1 counts that element's sites, in the structure's order.", "The formation energy is relative to hcp Sc (ferromagnetic in r²SCAN, unlike the real metal; the moments lower that metal by about 40 meV per Sc atom), fcc Rh and diamond Si."], "structure": {"cell": {"a": 10.171, "b": 4.032, "c": 7.678, "beta": 110.21}, "sites": [["Sc", "2a", 0, 0, 0], ["Sc", "4i", 0.3766, 0, 0.3068], ["Rh", "4i", 0.318, 0, 0.6449], ["Si", "4i", 0.0838, 0, 0.4077], ["Si", "4i", 0.2762, 0, 0.9283]], "relaxed_in": "r²SCAN", "before_relaxation": {"source": "a calculated one from the Alexandria database", "space_group": "C2/m", "cell": {"a": 10.194, "b": 4.047, "c": 7.718, "beta": 110.46}, "sites": [["Sc", "2a", 0, 0, 0], ["Sc", "4i", 0.3758, 0, 0.3062], ["Rh", "4i", 0.3184, 0, 0.6452], ["Si", "4i", 0.0816, 0, 0.4064], ["Si", "4i", 0.2775, 0, 0.9291]]}}, "values": {"formation_energy_eV_per_atom": -0.981, "energy_above_hull_meV_per_atom": 37, "cohesive_energy_eV_per_atom": 5.61, "band_gap_eV": 0.0, "states_at_fermi_level_per_eV_per_atom": 0.52, "unenhanced_sommerfeld_coefficient_mJ_per_K2_per_mol_of_atoms": 1.22, "density_g_per_cm3": 5.09, "volume_Å3_per_atom": 16.42, "magnetic_order": "none", "dimensions_of_bonding": 3, "is_polar": false, "nearest_neighbours_Å": {"Rh–Si": 2.35, "Sc–Si": 2.73}, "neighbours": {"Sc1": "8 Si (6 at 2.95 and 2 at 3.04 Å), 4 Rh at 3.38 Å and 6 Sc (4 at 3.64 and 2 at 3.74 Å)", "Sc2": "7 Si at 2.73 to 2.90 Å, 4 Rh (1 at 2.86, 2 at 2.94 and 1 at 3.00 Å) and 4 Sc (1 at 3.16, 2 at 3.64 and 1 at 3.74 Å) [1 more Si at 3.33 Å]", "Rh": "4 Si (2 at 2.35, 1 at 2.36 and 1 at 2.45 Å), 6 Sc (4 at 2.86 to 3.00 and 2 at 3.38 Å) and 2 Rh at 2.97 Å", "Si1": "3 Rh (2 at 2.35 and 1 at 2.45 Å), 1 Si at 2.57 Å and 5 Sc (2 at 2.82, 2 at 2.90 and 1 at 2.95 Å)", "Si2": "1 Rh at 2.36 Å, 2 Si at 2.44 Å and 6 Sc at 2.73 to 3.04 Å"}, "lowest_mixture_of_other_formulas": [{"formula": "ScRhSi2", "space_group": "Pnma", "share_of_atoms": 0.444, "formation_energy_eV_per_atom": -0.95, "structure_is_from": "the Materials Project"}, {"formula": "Sc3RhSi3", "space_group": "Pnma", "share_of_atoms": 0.389, "formation_energy_eV_per_atom": -1.013, "structure_is_from": "the Materials Project"}, {"formula": "ScRhSi", "space_group": "Pnma", "share_of_atoms": 0.167, "formation_energy_eV_per_atom": -1.174, "structure_is_from": "the Materials Project"}], "energy_above_that_mixture_meV_per_atom": 31}, "notes_on_the_results": {"notes": ["The crystal lies 37 meV per atom above another structure of this formula, one built by analogy with a form of Sc₃Ni₂Si₄, in space group Pnma. That structure has a formation energy of −1.018 eV per atom and 16.3 Å³ per atom, and is listed with 36 atoms in its primitive cell. On its own mesh of k-points, that structure's gap is zero in r²SCAN.", "The relaxed crystal is itself among the listed phases, one from Alexandria.", "No lower state came from starting with parallel or opposed spins."]}, "run_times": {"relaxation_and_ground_state": ["The learned potential PET-MAD, first guess at the structure, which DFT may not use (9 atoms): 12 s on 4 vCPUs (Intel Xeon).", "r²SCAN single point, 3 runs (9 atoms): from 13 s (72 k-points, spin-polarised) to 17 s (240 k-points, light settings) on 4 vCPUs (Intel Xeon), summing to 44 s.", "r²SCAN single point, 9 runs: from 8 s (9 atoms, 576 k-points) to 35 s (18 atoms, 120 k-points, spin-polarised, light settings) on 16 vCPUs (Intel Xeon), summing to 2.3 min.", "r²SCAN relaxation (9 atoms, 288 k-points, 5 steps): 8 s on 16 vCPUs (AMD EPYC).", "r²SCAN single point with band energies (9 atoms, 288 k-points, bands at 432 k-points): 10 s on 16 vCPUs (Intel Xeon).", "Together these used 45 vCPU-minutes."]}}